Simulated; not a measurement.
{"formula": "LaIr2GaP", "space_group": "P4/nmm", "property": "optical response and colour of a metal", "method": {"name": "r²SCAN", "program": "dft", "known_error": "In our tests on 21 metals, its reflectance near 633 nm missed the measured one by 4 percentage points in the median, but by 19 to 28 in copper, TiN and AuAl₂, and in an earlier test by 38 in VN."}, "notes": ["The spectrum is that of independent particles, without local fields or spin–orbit coupling. The free electrons' damping isn't calculated, but taken as 0.1 eV. The transitions between bands are smeared by 0.1 eV, and their lifetimes, which would smooth peaks and dips, are left out.", "A reflectance is a flat surface's at normal incidence, and the colour is that of its mirror reflection in daylight. They and ε are means over polarisations. The film is free-standing and has that mean ε, and the sunlight is AM1.5G. The sphere is far smaller than the wavelength, and a value for a range is a mean over photon energy. The dip is the lowest clear local minimum from 390 to 750 nm, and its place is only rough.", "r²SCAN misplaces the f levels of La, so the transitions from or to them are unreliable.", "The lowest plasmon is taken as the first energy at which ε₁ rises through zero with an ε₂ under 2, or under 5 if that zero is sharp. The strongest peak of energy loss can lie far higher. Over 8 eV ε₁ often grazes zero, so the plasmon can be many eV wide, and another zero could have counted. Its energy hasn't been tested against measurement."], "values": {"unscreened_plasma_energy_of_free_electrons_eV": 4.2, "least_unscreened_plasma_energy_over_polarisations_eV": 3.6, "polarisation_of_plasmon_and_onset": "across c", "lowest_plasmon_eV": 16.41, "interband_onset_eV": null, "reflectance_percent": {"450 nm": 42, "550 nm": 43, "633 nm": 47, "650 nm": 46}, "permittivity_at_633_nm": {"ε1": 6.6, "ε2": 16}, "dip_in_reflectance": {"wavelength_nm": 430, "reflectance_percent": 42}, "interband_ε2": {"0.5 eV": 55, "0.75 eV": 41, "1 eV": 26, "1.25 eV": 14, "1.5 eV": 12, "2 eV": 16, "3 eV": 14, "5 eV": 8.2}, "colour_CIELAB": {"L*": 73, "a*": 3, "b*": 2, "C*": 4}, "sunlight_absorbed_by_an_opaque_piece_percent": 48, "daylight_through_a_10_nm_film_percent": 30, "width_of_hyperbolic_range_eV": 0.0, "absorption_of_a_small_sphere_in_water_um2_per_um3": {"400 to 700 nm": 14, "700 to 1350 nm": 7.8}, "mean_interband_ε2_from_800_to_2500_nm": 28}, "structure": {"origin_choice": 2, "cell": {"a": 4.122, "c": 10.404}, "sites": [["La", "2c", 0.25, 0.25, 0.2507], ["Ir", "2a", 0.75, 0.25, 0], ["Ir", "2c", 0.25, 0.25, 0.6507], ["Ga", "2b", 0.75, 0.25, 0.5], ["P", "2c", 0.25, 0.25, 0.872]], "relaxed_in": "r²SCAN", "starting_structure": "a guess, made by putting other elements into another crystal's structure, and relaxing or resizing it with learned potentials"}, "ground_state": {"method": "r²SCAN", "program": "dft", "energy_above_hull_meV_per_atom": 23, "magnetic_order": "none"}, "notes_on_the_results": {"notes": ["The free electrons' plasma energy is 4.20 eV (4.5 across c and 3.6 along c). The plasmon is given for light polarised across c, where the crystal conducts best. That polarisation's ε₁ first rises through zero at 1.30 eV, but with an ε₂ of 8.9 that is too damped to count as a plasmon. The lowest zero that is sharp, or has little loss, is the plasmon at 16.41 eV.", "Up to 8 eV, the mean ε₂ of the transitions between bands has a local peak of 17 at 2.0 eV. For light polarised across c, the ε₂ of the transitions between bands is already over 1 at 0.3 eV, the lowest energy that is looked at, so no onset is given. A clear window, in which it stays under 1 just above the plasmon, is looked for only where the plasmon lies under 5 eV.", "At 633 nm, by axis, ε is 10 + 17i across c and −0.88 + 13i along c.", "Between 0.5 and 5 eV, a small sphere of it in water absorbs with its most prominent peak at 1.28 eV, where its cross-section for each volume is 11 μm² per μm³ and ε is −0.73 + 9.1i for the polarisation that absorbs most. By 5 eV that cross-section has risen further, to 47. The sphere's plasmon needs ε₁ near −3.5 and a small ε₂.", "From 1.30 eV to 2.18 eV, ε₁ is negative for one polarisation and positive for another, and that is the widest of several such stretches. But to count as hyperbolic it has to be larger in size than ε₂ in both, and no such range is 0.05 eV wide. Within that stretch it comes nearest at 1.52 eV, where ε is 8.0 + 10i across c and −12 + 17i along c."]}, "run_times": {"this_property": ["r²SCAN single point with independent-particle optics (10 atoms, 384 k-points, 97 empty bands): 35 min on 4 vCPUs (AMD EPYC)."]}}